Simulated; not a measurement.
{"formula": "PrIr3B2", "space_group": "P6/mmm", "property": "plasma frequency and Fermi velocity", "method": {"name": "r²SCAN", "program": "Our DFT code and BoltzTraP2 26.3.1", "known_error": "In our tests on 28 metals, its plasma frequencies missed the measured ones by 13% in the median and were mostly too high, most of all in the magnets Fe and FeSn, at 1.7 and 2.6 times the measured."}, "notes": ["BoltzTraP2 interpolated the bands from 528 irreducible k-points. The sums over the Fermi surface are at 300 K, without spin–orbit coupling. The plasma frequency is Drude's, unscreened. All electrons are taken to have one mean free path λ, which isn't calculated. Correlations that make electrons heavier are left out.", "The remaining notes are on the crystal's structure and ground state.", "Pr is calculated as trivalent, with its 4f electrons held in the core, so their moment and levels are left out. Its PAW file is pslibrary's, regenerated with an added f projector that was set by agreement with VASP.", "The ground state's values with spin–orbit coupling are our DFT code's without it, plus the changes that VASP finds in r²SCAN, since our DFT code can't add it with our PAW files that hold 4f electrons in the core."], "structure": {"cell": {"a": 5.553, "c": 3.099}, "sites": [["Pr", "1a", 0, 0, 0], ["Ir", "3g", 0.5, 0, 0.5], ["B", "2c", "1/3", "2/3", 0]], "relaxed_in": "r²SCAN", "starting_structure": "a measured one from the Crystallography Open Database"}, "values": {"plasma_frequency_eV": 4.15, "rms_fermi_velocity_1e5_m_per_s": 4.8, "resistivity_times_mean_free_path_1e-16_ohm_m2": 15.2, "lowest_plasma_frequency_eV": 3.57, "highest_plasma_frequency_eV": 5.11, "resistivity_times_mean_free_path_along_best_axis_1e-16_ohm_m2": 9.32, "resistivity_times_mean_free_path_along_worst_axis_1e-16_ohm_m2": 22.3}, "ground_state": {"method": "r²SCAN", "program": "our DFT code", "energy_above_hull_meV_per_atom": 39, "magnetic_order_without_4f_moments": "none"}, "notes_on_the_results": {"notes": ["The plasma frequency is 3.57 eV in the ab plane and 5.11 along c, with a root mean square of 4.15. On their own k-mesh, these sums have 0.39 states per eV and atom at the Fermi level.", "The resistivity times λ is 22.3 × 10⁻¹⁶ Ω m² in the ab plane and 9.32 along c, with a harmonic mean of 15.2."]}, "run_times": {"this_property": ["Our DFT code, r²SCAN single point with band energies, 4 runs (6 atoms, 637 k-points): from 9 s (bands at 96 k-points) to 19 s (bands at 320 k-points) on 4 vCPUs (AMD EPYC), summing to 52 s.", "Our DFT code, r²SCAN single point with band energies (6 atoms, 637 k-points, bands at 528 k-points): 8 s on 16 vCPUs (AMD EPYC).", "BoltzTraP2, band interpolation and Boltzmann transport, 3 runs (6 atoms, 5 bands): from 12 s (96 irreducible k-points) to 14 s (209 irreducible k-points) on 4 vCPUs (AMD EPYC), summing to 38 s.", "Together these used 8.1 vCPU-minutes."]}}